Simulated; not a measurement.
{"step": "MoF5* + SiCl3* → MoF4* + SiCl3F*", "face": "hexagonal MoSi₂(10-11)", "about": "Part of a network of reactions for the thermal atomic layer deposition of MoSi2 on itself. The slab was cut from the crystal at rev-vdW-DF2's lattice (a = 4.612, c = 6.600 Å), and is 6.8 Å thick, with its lowest 45% of atoms held and Si outermost. In rev-vdW-DF2 it had the lowest surface energy, by only 0.7%, of 24 endings of 6 low-index faces that aren't polar, each in its smallest cell, at chemical potentials midway between those of the film's equilibria with its two neighbouring solids. In rev-vdW-DF2's tests of this slab with Cl, CO and an adatom, a finer k-mesh than the energies' moved an energy of adsorption by up to 0.02 eV (1.5%), a wider cell (where the site was the same) by 0.02 eV (1.3%), and more held layers by 0.03 eV (2.0%), where the percentages are of those energies' mean size. The solid MoSi2 of a cycle's reactions is the usual form, against which this one's static energy is +0.028 eV an atom in rev-vdW-DF2. The film is taken to be this form of the crystal, though it may grow in another, or be amorphous.", "method": "Plane-wave PAW DFT in our DFT code. rev-vdW-DF2 made the structures and vibrations, from starts that learned potentials proposed, and r²SCAN+rVV10, optB88-vdW and RPBE are single points on those structures. optB88-vdW is close kin to rev-vdW-DF2, so their agreement shows little, and RPBE has no dispersion, so it binds large fragments too weakly. A star marks what is adsorbed. Each fragment is alone in its cell on a clean face, where a film that grows is crowded and rough. Energies are electronic, with no zero-point energy unless they say so. The slab is Mo30Si70, with its lowest 45 atoms held, in a cell of 1.78 nm² by 25 Å, with a dipole correction. Its k-mesh is 2×2 shifted for structures and 2×2 shifted for energies, which are extrapolated from a Gaussian smearing of 0.2 eV. Each energy had a search for lower electronic states. rev-vdW-DF2's also tested for a magnet, and the other methods have spin only where it found one. Wavenumbers are with the slab held still, so by the reduced mass the stretch of a bond to one of its atoms is too low, by up to about half where that atom is much the lighter. Reactants and products are each at their lowest found, and apart, from runs that aren't among those timed here. For a metal complex that any cycle doses, a whole silane, H2, O2, O3 and N2O, that is only among the forms in which it lands from the gas. Atoms count as bonded within 1.22 times the sum of their covalent radii plus 0.1 Å, and hollows of different stacking aren't told apart.", "search": "The learned potential PET-MAD began 36 scans and 80 guesses with the bonds half made, and refined the lowest, which it also tried at 24 other places. Another learned potential climbed from 32 copies of the lowest tops. DFT tried 3 of the lowest paths, and a lower one may exist. Moves between sites and conformers are taken to be faster than the step. One calculator jumped between all these structures, which is the likely cause of any warning on its trajectory's energy.", "known_errors": ["Against 15 barriers of small molecules on Ru, Rh, Ir and NiAl, derived from measurements (three are those of functionals that match molecular beams, one of them RPBE), the mean absolute error was 0.41 eV (46% of the mean size) in rev-vdW-DF2, 0.50 (55%) in r²SCAN+rVV10, 0.35 (39%) in optB88-vdW and 0.16 (18%) in RPBE. On average rev-vdW-DF2 put the 7 from the gas 0.56 eV (77%) too low, the 5 splittings on the surface 0.29 eV (31%) too low and the 3 recombinations 0.28 eV (22%) too high. In rev-vdW-DF2, 29 differences between them of over 0.2 eV (0.87 on average) were 58% off, and 86% had the right sign. So rev-vdW-DF2 missed our pass mark (0.2 eV and 25%, with differences under 50% off and 85% right in sign). RPBE met it. Trends between faces are barely tested. No measured case had a halogen, a precursor or a large ligand, or was on Mo or a silicide.", "In all 26 whole reactions that were checked against tabulated enthalpies (of metal halides, carbonyls and RuO₄), all four methods put the way from the gaseous precursor to the film too far uphill, by a mean 1.6 to 1.9 eV a molecule (47% to 57% of the mean size). Their spread doesn't show this error, and how it's shared among the steps is unknown.", "A random 162 steps were searched again on PET-MAD alone, about three times as hard and from another seed. In rev-vdW-DF2 its top was over 0.1 eV lower (about 14% of a typical barrier) in 24, and that much higher in 11. Only 10 of the lower ones were converged saddles that lead to the products, and those were at most 0.5 eV lower.", "As a test of the program alone, VASP made r²SCAN+rVV10 single points on the same structures for 1099 steps of smaller fragments without spin. Its barriers differed from our DFT code's by a mean 0.004 eV (0.6% of their mean size), and by at most 0.03."], "outcome": "The top is a saddle that was converged on DFT's forces, with a negative curvature along its mode. DFT relaxations from its two sides gave the structures before and after it. Those could stop at 0.05 eV/Å, so either may be a shelf and no true minimum.", "top_above_the_reactants_eV": {"rev-vdW-DF2": 1.37, "r²SCAN+rVV10": 1.62, "optB88-vdW": 1.46, "RPBE": 1.32, "range": "0.30 eV, 21% of their mean size (0.25 eV without RPBE)"}, "reaction_energy_eV": {"rev-vdW-DF2": -0.34, "r²SCAN+rVV10": -0.15, "optB88-vdW": -0.33, "RPBE": -0.61, "range": "0.46 eV, 129% of their mean size (0.19 eV without RPBE)", "signs": "agree"}, "rates": {"about": "By transition-state theory, at kT/h over the highest in free energy of the top and the two sides, with no tunnelling, diffusion or count of equivalent paths. Where two fragments meet, a constant is per site, and is to be multiplied by both coverages. The adsorbate's atoms vibrate harmonically on a rigid slab, with imaginary modes and those under 50 cm⁻¹ raised to that, which understates the entropy of what is loosely bound.", "°C": [200, 300, 400], "forward": {"rev-vdW-DF2_zero_point_change_to_the_top_eV": -0.04, "rev-vdW-DF2_prefactor_over_the_top_at_300_°C_per_s": "1.6e+13", "log10_rate_constant_per_s": {"rev-vdW-DF2": [-1.1, 1.5, 3.2], "r²SCAN+rVV10": [-3.8, -0.7, 1.4], "optB88-vdW": [-2.0, 0.7, 2.6], "RPBE": [-0.5, 1.9, 3.7], "range": [3.3, 2.6, 2.3], "range_without_RPBE": [2.7, 2.2, 1.8]}}, "backward": {"rev-vdW-DF2_zero_point_change_to_the_top_eV": -0.07, "rev-vdW-DF2_prefactor_over_the_top_at_300_°C_per_s": "3.8e+12", "log10_rate_constant_per_s": {"rev-vdW-DF2": [-5.1, -2.0, 0.3], "r²SCAN+rVV10": [-5.7, -2.5, -0.2], "optB88-vdW": [-5.8, -2.5, -0.2], "RPBE": [-7.3, -3.8, -1.3], "range": [2.2, 1.8, 1.6], "range_without_RPBE": [0.7, 0.5, 0.5]}}}, "in_rev-vdW-DF2": {"apart": {"MoF5*": "Mo to 2 Mo and 2 Si; F to 1 Si (×3); F to 1 Mo", "SiCl3*": "Si to 1 Si", "MoF4*": "Mo to 2 Mo and 1 Si; F to 1 Si (×3)", "SiCl3F*": "no bond to the slab"}, "along_the_path": {"before": {"eV_against_the_top_on_the_structures_mesh": -0.8, "parting_Mo1–F5_Å": 1.91, "forming_F5–Si8_Å": 4.07, "bonded": "Mo to 1 Mo and 2 Si; F to 1 Si (×2); Si to 1 Si"}, "top": {"eV_against_the_top_on_the_structures_mesh": 0.0, "parting_Mo1–F5_Å": 2.06, "forming_F5–Si8_Å": 2.43, "bonded": "Mo to 2 Mo and 2 Si; F to 1 Si (×2); Si to 1 Si; Cl to 1 Si"}, "after": {"eV_against_the_top_on_the_structures_mesh": -3.18, "parting_Mo1–F5_Å": 4.94, "forming_F5–Si8_Å": 1.61, "bonded": "Mo to 2 Mo and 2 Si; F to 1 Si (×3); Si to 1 Si; Cl to 1 Si"}}, "at_the_top": {"bonds_to_the_slab_Å": {"Mo1–Si(s)": [2.52, 2.56], "Mo1–Mo(s)": [3.17, 3.46], "F2–Si(s)": [1.73], "F6–Si(s)": [1.7], "Si8–Si(s)": [2.43], "Cl9–Si(s)": [2.28]}, "own_bonds_Å": {"Mo1–F2": 2.38, "Mo1–F3": 1.88, "Mo1–F4": 1.91, "Mo1–F5": 2.06, "Mo1–F6": 2.31, "Cl7–Si8": 2.05, "Si8–Cl9": 2.53, "Si8–Cl10": 2.06}, "bader_charge_e": -2.14, "bader_charges_e": {"Mo1": 1.75, "F2": -0.86, "F3": -0.57, "F4": -0.63, "F5": -0.69, "F6": -0.84, "Cl7": -0.69, "Si8": 1.73, "Cl9": -0.66, "Cl10": -0.69}, "work_function_eV": {"clean": 5.08, "with_it": 5.57}, "d_band_centre_of_the_bonded_atoms_when_clean_eV": -0.18, "moment_of_the_cell_μB": 0.93, "largest_move_of_a_slab_atom_Å": 0.49, "wavenumbers_cm-1": "192i 41 59 67 72 87 94 106 107 119 127 141 162 167 174 193 198 201 213 216 238 247 251 392 451 505 523 553 560 625", "structure_Å": "Mo1 0.00 0.00 1.28; F2 1.83 -1.52 1.10; F3 0.66 -0.03 3.04; F4 -1.20 -1.44 1.65; F5 -1.23 1.47 2.03; F6 1.46 1.79 1.31; Cl7 -3.08 3.41 3.50; Si8 -1.71 3.86 2.05; Cl9 -1.87 6.38 2.13; Cl10 0.15 3.97 2.91; Mo(s) 0.97 -0.05 -1.73; Mo(s) -1.61 -1.84 -1.17; Si(s) -1.51 0.70 -0.60; Si(s) 0.77 1.92 -0.23; Si(s) 2.41 -1.93 -0.47; Si(s) -2.95 4.24 0.00; Si(s) -1.36 6.92 -0.03"}}, "notes": ["SiCl3F* is taken as it lands from the gas, with no full bond from its Si to the slab. A form with one may be much lower, and may be the one in which it lands on another face.", "Whatever has over nine atoms other than H is in a wider cell than the rest. Each energy is taken against its own cell's clean slab.", "Past the top further bonds part, to give MoF3* + SiCl2F* + Cl* + F*, so the path doesn't end at the equation's products, and any backward rate follows only from detailed balance."], "notes_on_the_results": {"doubts": ["MoF5* moves an atom of the slab by 1.09 Å, so it doesn't simply lie on the face as that was cut.", "MoF4* moves an atom of the slab by 0.98 Å, so it doesn't simply lie on the face as that was cut."]}, "run_times": ["a search for a fragment's poses with the learned potential PET-MAD (106 atoms): 1,442 s on 16 vCPUs (AMD EPYC).", "a search for a step's saddles with the learned potential PET-MAD (110 atoms): 7,080 s on 16 vCPUs (Intel Xeon).", "rev-vdW-DF2 search for a saddle and its ends in our DFT code, with the learned potential PET-MAD choosing the steps, 2 runs (110 atoms): 3,416 to 3,544 s each on 16 vCPUs (AMD EPYC, Intel Xeon).", "rev-vdW-DF2 relaxation of a slab in our DFT code (100 atoms): 159 s on 16 vCPUs (Intel Xeon).", "rev-vdW-DF2 single point on a slab in our DFT code, with a search for lower electronic states, 3 runs (100 to 110 atoms): 22 to 261 s each on 16 vCPUs (AMD EPYC).", "r²SCAN+rVV10 single point on a slab in our DFT code, with a search for lower electronic states, 2 runs (100 to 110 atoms): 117 to 276 s each on 16 vCPUs (AMD EPYC).", "optB88-vdW single point on a slab in our DFT code, with a search for lower electronic states, 2 runs (100 to 110 atoms): 34 to 323 s each on 16 vCPUs (AMD EPYC, Intel Xeon).", "RPBE single point on a slab in our DFT code, with a search for lower electronic states, 2 runs (100 to 110 atoms): 27 to 262 s each on 16 vCPUs (AMD EPYC, Intel Xeon).", "searches for saddles and their ends with a learned potential, and not DFT (110 atoms): 48 s on one shared H100.", "rev-vdW-DF2 force constants of an adsorbate by finite differences in our DFT code, 2 runs (110 atoms): 769 to 1,269 s each on 16 vCPUs (AMD EPYC, Intel Xeon)."]}